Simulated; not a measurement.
{"formula": "C12H20Cl8N2Ni3O2", "space_group": "P-1", "property": "magnetic ordering temperature, exchange couplings and magnons", "method": {"name": "r²SCAN+rVV10 fit to collinear orders' energies, with a classical Monte Carlo", "program": "The DFT code and UppASD 6.0.2", "known_error": "On insulators in our tests, it came within a quarter of the measured ordering temperature for 8 of 17, and was mostly too high."}, "notes": ["The couplings are from the energies of collinear orders, with the relaxed crystal held. 16 runs were made, in cells of up to 94 atoms. The k-meshes have 12 to 27 points.", "The Curie–Weiss temperature is much rougher than an ordering temperature, and can have the wrong sign where couplings compete.", "With the same couplings, quantum spins S would have mean-field and Curie–Weiss temperatures (S + 1)/S times as large as these classical ones.", "For Cr, Mn, Fe and Ni, r²SCAN's couplings are about 1.2 to 2.2 times too strong (judging by Alaei et al., arXiv:2504.15764). Classical spins order too low, which partly hides that in the temperature.", "An element's sites are numbered as they come in the structure.", "The remaining notes are on the crystal's structure and ground state.", "Without a U, the gap in r²SCAN+rVV10 of a compound with moments on an open d shell can be several times too narrow.", "r²SCAN+rVV10 can choose the wrong magnetic order, or give one to a crystal that really has none."], "caution": "Some of these results are doubtful; see the notes after them.", "values": {"neel_temperature_K": null}, "structure": {"cell": {"a": 7.533, "b": 8.318, "c": 9.391, "alpha": 85.69, "beta": 83.35, "gamma": 69.54}, "sites": [["N", "2i", 0.0603, 0.2892, 0.3056], ["H", "2i", 0.0513, 0.288, 0.1972], ["H", "2i", 0.0882, 0.2765, 0.7064], ["H", "2i", 0.2207, 0.6639, 0.3888], ["H", "2i", 0.2293, 0.6565, 0.6603], ["H", "2i", 0.2663, 0.3522, 0.9691], ["H", "2i", 0.3503, 0.2294, 0.2713], ["H", "2i", 0.353, 0.1543, 0.9559], ["H", "2i", 0.4635, 0.121, 0.6389], ["H", "2i", 0.4436, 0.3341, 0.5945], ["H", "2i", 0.4473, 0.8249, 0.5348], ["Ni", "1a", 0, 0, 0], ["Ni", "2i", 0.3804, 0.7162, 1.0028], ["C", "2i", 0.0819, 0.2805, 0.5913], ["C", "2i", 0.0929, 0.686, 0.4614], ["C", "2i", 0.1011, 0.6816, 0.6077], ["C", "2i", 0.2314, 0.2541, 0.3529], ["C", "2i", 0.2484, 0.2506, 0.4984], ["C", "2i", 0.438, 0.2176, 0.5511], ["O", "2i", 0.3611, 0.2499, 0.0057], ["Cl", "2i", 0.0712, 0.6878, 0.0058], ["Cl", "2i", 0.2263, 0.9282, 0.1737], ["Cl", "2i", 0.2743, 0.9505, 0.8292], ["Cl", "2i", 0.485, 0.4907, 0.1775]], "relaxed_in": "r²SCAN+rVV10", "starting_structure": "a measured one from the Crystallography Open Database"}, "ground_state": {"method": "r²SCAN+rVV10", "program": "dft", "energy_above_hull_meV_per_atom": 107, "magnetic_order": "antiferromagnetic"}, "notes_on_the_results": {"notes": ["The fit is too poor for any of the figures below to be given as a value. Such a misfit comes from couplings of more than two spins, from orbitals that are filled differently in different orders, or from longer couplings than could be fitted.", "They are fitted to E = −Σ J e·e over pairs of unit vectors, so a positive J favours parallel spins. There are 8 couplings, out to 9.4 Å, which take in those of longer bonds. Of the couplings, 6 are too small to tell from none, and taken as none. The fit misses the energies by 0.57 meV per spin, where those energies span 4.9 meV per spin. The spins are Ni1 2.0 and Ni2 2.0 μB, by the orders' net moments.", "The chief couplings in meV, each with the first atom's number of such neighbours: Ni2–Ni2 +5.24 (1 at 3.41 Å); Ni1–Ni2 −0.64 (2 at 6.15 Å).", "All of one atom's couplings add up to: Ni1 −1.28, Ni2 +4.60 meV.", "Cooled in UppASD, the model ends in a spiral or canted state, 0.86 meV per spin below this order. That gain is 39.4% of the cooled state's energy. In that state the Ni1–Ni2 pairs at 6.15 Å that are parallel in this order have a mean cosine of −1.00. The gain is under twice what the fit misses its own energies by, so it doesn't show which state is really lower.", "In a classical Monte Carlo (UppASD) it is disordered even at a twenty-fifth of the 21 K of mean field, so no ordering temperature or magnons are given. Its couplings of over a twentieth of the strongest join the spins only into chains. The Curie–Weiss temperature is +10 K."]}, "run_times": {"this_property": ["r²SCAN+rVV10 single point, 16 runs (spin-polarised): from 17 s (47 atoms, 3×3×3 k-mesh) to 45 s (94 atoms, 12 k-points) on 16 vCPUs (AMD EPYC), summing to 7.5 min.", "UppASD, classical Heisenberg Monte Carlo temperature scan with the model's ground state (6 spins and 6 couplings per cell, supercells of some thousands of spins): 17 s on 16 vCPUs (Intel Xeon).", "Together these used 2.1 vCPU-hours."]}}